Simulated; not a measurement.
{"formula": "Ca2MgPt2", "space_group": "Immm", "property": "shifts of the vibrations at Γ with pressure", "method": {"name": "harmonic modes at Γ, from force constants by perturbation theory in r²SCAN, in cells with 2% less and more volume, with the shape and atoms relaxed", "program": "The DFT code, with our own scripts for the modes and their slopes", "known_error": "In our only test on a metal, Sb, the slope was nearly twice the measured one, while in 14 insulators without moments, half of 62 measured slopes, all under 10 cm⁻¹ per GPa, were met within 0.4."}, "notes": ["A Grüneisen parameter is −d ln ν/d ln V, and a slope is that times the frequency over the bulk modulus, both at zero pressure and 0 K.", "In our tests, two codes' Grüneisen parameters differed by up to 0.15 for lines above 170 cm⁻¹, and mostly by up to 0.4 for those from 90 to 150, and none under 90 was compared. For a line near 90 cm⁻¹ that pressure softens fast, they were −5.9 and −4.4.", "In our tests on 20 non-magnetic metals in r²SCAN, 1.5 times the k-points along each axis changed the highest line's Grüneisen parameter by 3% or less in 18, and by 10 and 14% in the other two.", "The k-points can move a metal's low modes far: in our tests a denser mesh raised one by half in one metal, and made a large imaginary one real in another.", "The values leave out spin–orbit coupling."], "caution": "Some of these results are doubtful; see the notes after them.", "values": {"highest_mode_slope_cm-1_per_GPa": 7.4, "highest_mode_gruneisen_parameter": 1.78, "least_gruneisen_parameter_of_modes_from_50_cm-1": 1.12, "modes": [{"frequency_cm-1": 92, "symmetry": "B3g", "allowed_in": "Raman", "gruneisen_parameter": 1.2, "slope_cm-1_per_GPa": 1.6, "kinetic_energy_and_motion": "Pt 100%"}, {"frequency_cm-1": 99, "symmetry": "B1g", "allowed_in": "Raman", "gruneisen_parameter": 1.5, "slope_cm-1_per_GPa": 2.1, "kinetic_energy_and_motion": "Pt 100%"}, {"frequency_cm-1": 111, "symmetry": "Ag", "allowed_in": "Raman", "gruneisen_parameter": 2.0, "slope_cm-1_per_GPa": 3.0, "kinetic_energy_and_motion": "Pt 94%"}, {"frequency_cm-1": 128, "symmetry": "B2u", "allowed_in": "infrared", "gruneisen_parameter": 1.8, "slope_cm-1_per_GPa": 3.2, "kinetic_energy_and_motion": "Ca 76%, Pt 20%"}, {"frequency_cm-1": 130, "symmetry": "B1u", "allowed_in": "infrared", "gruneisen_parameter": 1.7, "slope_cm-1_per_GPa": 3.1, "kinetic_energy_and_motion": "Ca 45%, Mg 35%, Pt 20%"}, {"frequency_cm-1": 148, "symmetry": "B3u", "allowed_in": "infrared", "gruneisen_parameter": 1.7, "slope_cm-1_per_GPa": 3.5, "kinetic_energy_and_motion": "Ca 82%, Pt 18%"}, {"frequency_cm-1": 180, "symmetry": "B2g", "allowed_in": "Raman", "gruneisen_parameter": 1.15, "slope_cm-1_per_GPa": 2.8, "kinetic_energy_and_motion": "Ca 100%"}, {"frequency_cm-1": 187, "symmetry": "B3g", "allowed_in": "Raman", "gruneisen_parameter": 1.12, "slope_cm-1_per_GPa": 2.9, "kinetic_energy_and_motion": "Ca 100%"}, {"frequency_cm-1": 214, "symmetry": "Ag", "allowed_in": "Raman", "gruneisen_parameter": 2.1, "slope_cm-1_per_GPa": 6.1, "kinetic_energy_and_motion": "Ca 94%"}, {"frequency_cm-1": 214, "symmetry": "B1u", "allowed_in": "infrared", "gruneisen_parameter": 1.34, "slope_cm-1_per_GPa": 3.9, "kinetic_energy_and_motion": "Mg 60%, Ca 39%"}, {"frequency_cm-1": 275, "symmetry": "B2u", "allowed_in": "infrared", "gruneisen_parameter": 1.35, "slope_cm-1_per_GPa": 5.1, "kinetic_energy_and_motion": "Mg 91%"}, {"frequency_cm-1": 306, "symmetry": "B3u", "allowed_in": "infrared", "gruneisen_parameter": 1.78, "slope_cm-1_per_GPa": 7.4, "kinetic_energy_and_motion": "Mg 95%"}], "bulk_modulus_GPa": 73, "percent_change_of_axes_for_1_percent_of_volume": {"a": 0.25, "b": 0.25, "c": 0.5}}, "structure": {"cell": {"a": 4.3, "b": 5.833, "c": 8.762}, "sites": [["Ca", "4i", 0, 0, 0.3], ["Mg", "2b", 0, 0.5, 0.5], ["Pt", "4g", 0, 0.2677, 0]], "relaxed_in": "r²SCAN", "starting_structure": "a calculated one from the Materials Project"}, "ground_state": {"method": "r²SCAN", "program": "dft", "energy_above_hull_meV_per_atom": 0, "magnetic_order": "none"}, "notes_on_the_results": {"notes": ["If it's really a metal, free electrons largely hide the infrared lines.", "A separate calculation of its harmonic spectrum, by frozen waves, found no imaginary mode at its own wavevectors."]}, "run_times": {"this_property": ["r²SCAN relaxation in a fixed cell, 8 runs (5 atoms, 864 k-points): from 6 s (1 step) to 11 s (4 steps) on 16 vCPUs (AMD EPYC), summing to 72 s.", "r²SCAN DFPT Γ-point phonons with their ground state, 3 runs (5 atoms, 864 k-points): 3.5 to 4.4 min each on 16 vCPUs (AMD EPYC), summing to 12 min.", "Together these used 3.6 vCPU-hours."]}}